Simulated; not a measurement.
{"formula": "Cd0.114Mg0.886Se", "space_group": "P6_3mc", "property": "random alloy", "of": {"alloy": "Cd1-xMgxSe", "x": 0.886}, "method": {"name": "r²SCAN+rVV10 on a special quasirandom cell of 88 atoms, at 0 K and without the entropy of mixing; the gap is HSE06's without spin–orbit coupling, self-consistent on one k-point, plus what a dense mesh adds in the end members, and with degenerate band edges averaged", "program": "The DFT code, and icet 4.0 for the arrangement", "known_error": "In our tests on 14 alloys of tetrahedral semiconductors, the gap (with spin–orbit coupling, where that was calculated) was on average 0.2 eV narrower than the measured one (mostly at low temperature); outside the nitrides the bowing was on average 0.1 eV off, and usually too small; and six alloys' interaction parameters lay on average 0.03 eV from those fitted to phase diagrams, usually above."}, "notes": ["The gap with spin–orbit coupling is HSE06's, less the 0.10 eV that the coupling takes from the end members' gaps in r²SCAN+rVV10, in proportion.", "The distances are means over each shared site's 4 nearest atoms.", "The formation energy is relative to hcp Cd, hcp Mg and trigonal Se.", "Our list of phases has no other structure of this formula, so none was compared."], "structure": {"cell": {"a": 4.219, "c": 6.826}, "sites": [[{"Cd": 0.114, "Mg": 0.886}, "2b", "1/3", "2/3", 0], ["Se", "2b", "1/3", "2/3", 0.378]], "relaxed_in": "r²SCAN+rVV10", "starting_structure": "one between the relaxed CdSe and MgSe, both begun in the structure of CdSe, which is a measured one from the Crystallography Open Database"}, "values": {"band_gap_eV": 3.36, "band_gap_with_spin_orbit_eV": 3.26, "gap_type": "direct", "valence_top_at": "Γ", "conduction_bottom_at": "Γ", "bowing_at_this_x_eV": 0.86, "end_members_gaps_in_this_structure_eV": {"CdSe": 1.58, "MgSe": 3.68}, "mixing_energy_meV_per_atom": 1.0, "interaction_parameter_eV_per_shared_site": 0.019, "formation_energy_eV_per_atom": -1.371, "density_g_per_cm3": 3.58, "volume_Å3_per_atom": 26.31, "volume_above_vegards_law_percent": 0.0, "mean_nearest_neighbour_distances_Å": {"Cd–Se": 2.64, "Mg–Se": 2.57}}, "ground_state": {"method": "r²SCAN+rVV10", "program": "dft", "energy_above_hull_meV_per_atom": 18}, "notes_on_the_results": {"notes": ["Among measured and predicted phases the hull is of MgSe (Fm-3m) and CdSe (P6_3mc), and lies 17 meV per atom below the end members in this structure, from which the mixing energy is taken.", "The structure is the supercell's average, in CdSe's symmetry, and the atoms lie up to 0.09 Å from its sites. A learned potential took the relaxation's first steps, and DFT finished it."]}, "run_times": {"this_property": ["r²SCAN+rVV10 single point, 6 runs (4 atoms): from 4 s (486 k-points) to 23 s (144 k-points, spin-polarised) on 4 vCPUs, summing to 66 s.", "r²SCAN+rVV10 relaxation, 2 runs (4 atoms, 4 steps): 9 s (144 k-points) and 16 s (108 k-points) on 4 vCPUs.", "r²SCAN+rVV10 relaxation (88 atoms, 2×2×2 k-mesh, 3 steps): 15 min on 16 vCPUs (AMD EPYC).", "r²SCAN+rVV10 single point with band energies, 6 runs (4 atoms): from 3 s (144 k-points, bands at 3 k-points) to 8 s (108 k-points, bands at 64 k-points) on 4 vCPUs, summing to 32 s.", "r²SCAN+rVV10 single point with band energies (88 atoms, 1 k-point, bands at 1 k-point): 97 s on 16 vCPUs (Intel Xeon).", "The learned potential PET-MAD, first guess at the structure, which DFT may not use (4 atoms): 10 s on 4 vCPUs (Intel Xeon).", "The learned potential PET-MAD, relaxations of the shaken end members, with the choice of their supercell (88 atoms): 29 s on 4 vCPUs (Intel Xeon).", "HSE06 single point with band energies, 4 runs (4 atoms, bands at 2 k-points): from 14 s (22 k-points) to 38 s (196 k-points) on 16 vCPUs (AMD EPYC), summing to 1.7 min.", "icet and the learned potential PET-MAD, search for a special quasirandom structure, and its relaxation to start DFT from (88 atoms): 30 s on 4 vCPUs (Intel Xeon).", "r²SCAN+rVV10+SOC single point with band energies, 2 runs (4 atoms, 22 k-points, bands at 2 k-points): 12 to 16 s each on 4 vCPUs (AMD EPYC).", "HSE06 single point with unfolded bands (88 atoms, 1 k-point, bands at 1 k-point): 17 min on 32 vCPUs (AMD EPYC).", "Together these used 14 vCPU-hours.", "Its runs, timed or not, include those on its pure end members."]}}